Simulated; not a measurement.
{"formula": "CsRbGeO2S", "space_group": "C2/m", "property": "Bader charges", "method": {"name": "r²SCAN, with Bader's analysis of the density", "program": "our DFT code", "known_error": "In our tests on over 100 crystals, our DFT code's and VASP's mean charges of an element differed by 0.01 e in the median, and by about 0.3 e at most, in perchlorates, where our DFT code's match a calculation with all the electrons."}, "notes": ["A Bader charge is not an oxidation state: in a salt it's usually smaller, and in an alloy it also counts how the atoms share the space.", "Our own script averages the atoms' charges, and gives any maximum of the density on a bond between two like atoms of a non-metal or metalloid to those atoms.", "The remaining notes are on the crystal's structure and ground state.", "The gap in r²SCAN is typically 20 to 30% too narrow, by our tests."], "structure": {"cell": {"a": 12.363, "b": 6.571, "c": 9.297, "beta": 128.01}, "sites": [["Cs", "4i", 0.2475, 0, 0.8606], ["Rb", "4i", 0.4432, 0, 0.6326], ["Ge", "4i", 0.116, 0, 0.1723], ["O", "4g", 0, 0.1946, 0], ["O", "4i", 0.2743, 0, 0.2208], ["S", "4i", 0.1065, 0, 0.3963]], "relaxed_in": "r²SCAN", "starting_structure": "a calculated one from the Open Quantum Materials Database"}, "values": {"mean_charges_e": {"Cs": 0.85, "Rb": 0.84, "Ge": 2.07, "O": -1.33, "S": -1.1}, "mean_basin_volumes_Å3": {"Cs": 36.9, "Rb": 27.6, "Ge": 10.2, "O": 19.1, "S": 35.9}}, "ground_state": {"method": "r²SCAN", "program": "our DFT code", "energy_above_hull_meV_per_atom": 23, "magnetic_order": "none"}, "run_times": {"this_property": ["Our DFT code, r²SCAN single point with Bader charges (12 atoms, 144 k-points): 41 s on 4 vCPUs (Intel Xeon)."]}}